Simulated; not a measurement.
{"formula": "Au2Zn5", "space_group": "C2/c", "property": "orbital make-up of the electronic states", "method": {"name": "r²SCAN, with Löwdin's projections of the states", "program": "our DFT code", "known_error": "In our tests on 61 crystals, our DFT code and VASP agreed within 0.05 eV on a centre and 1 point on a share nine times in ten, but another choice of orbitals often changes a share by 10 to 60% of itself, and typically moves a centre by 0.1 eV, or by 0.3 for an early metal's d and 0.7 for a metal's p."}, "notes": ["Our DFT code projects the states on free atoms' orbitals, made orthogonal by Löwdin's method, and our own script averages over energy, so counts and shares are approximate.", "A shell's centre is the mean energy of the middle 80% of its filled states, over all its element's atoms, and its marks are the means around their 10% and 90% points. Its count includes its share of the bonds, so a formally empty shell has one too.", "In our tests against measurement (in arXiv:1505.05245 and arXiv:2007.11150), r²SCAN put the d states of Zn and Cd 1.6 to 3.2 eV too high.", "Energies are from the Fermi level, and states are counted down to −12 eV, or −17 for Zn 3d. A shell may have gaps between its marks, so its centre is a mean and needn't be a level. Weight in a distant band can pull a mark far out, and the centre too.", "Densities of states are of both spins, and are converged to about 5%, except beside narrow peaks and in dips. Those at the Fermi level are averaged over about 0.1 eV, so beside a steep edge they take in its tail.", "These states are calculated without spin–orbit coupling, which would split Au 5d."], "caution": "Some of these results are doubtful; see the notes after them.", "values": {"filled_shells": {"Au 5d": {"electrons_per_atom": 9.8, "centre_eV": -5.3, "lower_mark_eV": -7.3, "upper_mark_eV": -4.2}, "Zn 3d": {"electrons_per_atom": 10.0, "centre_eV": -7.7, "lower_mark_eV": -8.4, "upper_mark_eV": -6.8}}, "states_at_the_fermi_level_per_eV_per_atom": 0.29, "mean_states_per_eV_per_atom_in_ranges_from_the_fermi_level": {"−1.5 to 0 eV": 0.29, "−0.3 to 0 eV": 0.28, "0 to 0.3 eV": 0.27, "0 to 1.5 eV": 0.24}, "shares_at_the_fermi_level_percent": {"Au 5d": 6, "Zn 3d": 1, "the rest": 93}, "states_at_the_fermi_level_per_eV_per_atom_of_its_element": {"Au 5d": 0.061, "Zn 3d": 0.006}}, "structure": {"cell": {"a": 14.192, "b": 4.566, "c": 7.177, "beta": 102.51}, "sites": [["Au", "8f", 0.1231, 0.1837, 0.1007], ["Zn", "4e", 0, 0.825, 0.25], ["Zn", "8f", 0.0716, 0.3211, 0.4279], ["Zn", "8f", 0.1931, 0.3053, 0.7849]], "relaxed_in": "r²SCAN", "starting_structure": "a calculated one from the Alexandria database"}, "ground_state": {"method": "r²SCAN", "program": "our DFT code", "energy_above_hull_meV_per_atom": 26, "magnetic_order": "none"}, "notes_on_the_results": {"notes": ["Within 1.5 eV of the Fermi level the density of states, per eV and atom and averaged over about 0.1 eV, is highest (0.32) at −1.15 eV. Within 1.5 eV of the Fermi level it is lowest (0.19) at the upper end of that range.", "The rest of the states lies in shells that aren't named, such as most elements' outer s, or in no orbital, as between the atoms. At the Fermi level it is so large that the named shells are a poor description. Most metals' empty p shells aren't projected on, so their neighbours' counts and shares take in part of that weight."]}, "run_times": {"this_property": ["Our DFT code, r²SCAN single point with density of states (14 atoms, 320 k-points, 2,250-point k-mesh for the density of states): 84 s on 16 vCPUs (AMD EPYC)."]}}